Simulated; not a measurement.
{"film": "amorphous In–Ga–Zn oxide (In:Ga:Zn = 1:3:6)", "defect": "one added H", "method": "Plane-wave PAW DFT in VASP 6.6.1, with the potentials In_d, Ga_d_GW, Zn, O and H, at 450 eV, in a periodic amorphous cell of about 72 metal atoms, made self-consistent at the one k-point (¼, ¼, ¼). Each run begins with a rough one in PBEsol, which in a charged cell gives a BRMIX warning, as it starts from neutral atoms. Every run is a single point at a structure that r²SCAN relaxed in our DFT code, in a cell that a learned potential had quenched. A defect's structure is a minimum from a search about one site. It needn't be the lowest there, nor its charge the stable one. The cell has one defect for about 100 O, and a uniform background cancels any charge. Its O are matched to the perfect film's by the least movement, which also names any vacant site, and a distance from the defect is from the nearest of that site and its H. r²SCAN and LAK are meta-GGAs, and HSE06 is a screened hybrid. A shift is a core electron's binding energy, as XPS sees it, less its element's mean in the perfect cell. An initial-state shift has no hole, and is that of the depth of r²SCAN's 1s level, for the metals too. A shift with the hole comes from the cost in total energy of taking an electron from one atom's O 1s, In 3d, Ga 2p or Zn 2p shell and out of the cell, while the valence electrons relax, without spin, and the atoms and the other core electrons are held. That cost less the 1s level's depth is set against its mean over eight O, or two atoms of that metal, drawn at random from the perfect cell, and the difference is added to the initial-state shift. A defect's cell is aligned with the perfect one on the levels of the half of the atoms that lie furthest from the defect. The atoms described are any hydroxyl's O, the nearest metal to any H on metal and, where electrons are trapped, the nearby metal or pair of metals whose spheres gain most s electrons in r²SCAN. Beside an H, those must also match the metals that hold the electrons in our DFT code. If that leaves no O or no metal, the most changed one is added, which is that within 4 Å whose 1s level the defect moves most, up or down. In, Ga and Zn count as bonded to O within 2.65, 2.35 and 2.5 Å, and to H within 2.45, 2.2 and 2.25, and H to O within 1.3.", "film's_making": "The film is modelled by 8 cubic, periodic and stoichiometric cells of 154 atoms, with no surface and no hydrogen of their own. A learned potential cooled each from a melt, at 10 K/ps from 1,900 to 700 K, at no pressure. r²SCAN relaxed the cells to zero pressure, though a cube keeps a shear stress of about 1 GPa, and aged them: it put a vacancy (neutral, and +2) or a proton at each O, or a hydride beside each metal atom, relaxed, undid that and relaxed again, and kept any form that was over 0.04 eV lower with no O–O or metal–metal bond. A wider search can still find lower ones. A sputtered or ALD film isn't made so, and its structure may differ.", "known_errors": "An initial-state shift can have the wrong sign beside a defect: in our first 450 or so defects, r²SCAN's hole added 0.4 to 1.0 eV at a hydroxyl, and took 0.3 to 1.0 eV from a metal with trapped electrons, 0.2 ± 0.1 from a hydride's metal and 0.1 ± 0.2 from an O beside a vacancy. Beside a charged defect that was alone, with no free carriers, the shifts would be roughly 0.2 eV higher for each positive charge and lower for each negative one, which can be 100% of them, and that isn't added. The few drawn atoms leave the zero of the shifts with a hole unsure by about 0.04 eV, or 8% of a shift of 0.5 eV. In five defects' cells, a cutoff of 600 eV or four k-points moved r²SCAN's shifts by at most 0.01 eV, or 2% of their mean size. Between gases, such shifts were within about 5% of those of PySCF with all electrons, though each metal had only two or three gases. No larger cell was tried, and no second code has repeated a film.", "lab_check": "Against hydroxyls' measured O 1s shifts in eight crystalline hydroxides and oxyhydroxides, r²SCAN's were 14% (0.16 eV) off on average, mostly too small, which passes our bar of 25%. LAK's and HSE06's were 12% off. In amorphous InGaZnO₄, ZnGa₂O₄ and ZnAl₂O₄, seven separations of O 1s from a metal's line, less the same in that metal's own oxide, were 92% (0.23 eV) off in r²SCAN, which misses that bar, though the sources themselves scatter by 0.1 to 0.3 eV. The shifts of metal–metal bonds in GaSe and InSe had the right sign and were 33% too small, but are too few for a test. No shift at a vacancy or a hydride was checked.", "series": "XPS shifts: added H atoms in amorphous In–Ga–Zn oxide (In:Ga:Zn = 1:3:6)", "cell": {"name": "cell 3, site 120", "atoms_with_no_defect": "In7 Ga21 Zn42 O84", "side_Å": 12.53, "film's_density_g/cm³": 5.44}, "charge": "−1", "hydrogen_is": "H on metal", "atoms_within_4_Å_of_the_defect_or_described_below,_by_their_numbers_in_this_cell,_xyz_in_Å": "H 154: 0.00 0.00 0.00; Ga 8: -0.94 0.57 1.10; Zn 45: 1.29 1.45 -0.76; O 115: -0.03 1.24 -2.06; O 73: 2.46 0.63 0.69; O 125: 0.18 0.28 2.63; In 5: -0.84 -0.60 -2.51; O 120: -2.55 -0.35 1.12; O 118: -1.74 2.25 0.91; O 94: -0.44 -2.45 -1.67; Zn 37: 2.96 -1.22 -0.04; O 144: 2.36 -1.09 -1.87; Ga 13: 2.04 0.60 2.49; O 131: 0.90 3.18 0.11; O 70: -2.86 -0.30 -2.04; Zn 35: 0.50 -3.18 1.67; Zn 46: -0.96 3.57 -0.33; Zn 69: -1.60 -3.33 -0.43; O 99: -1.40 -3.17 1.47; O 124: 2.32 -2.83 0.96; Zn 60: -3.60 -1.08 -0.51; O 129: 3.04 1.80 -1.72; Zn 32: -2.52 -1.92 2.38", "about_this_form": ["This form came from a search for H on metal, which usually isn't the lowest at this charge: in r²SCAN a hydroxyl beside a metal–metal bond is often lower.", "The film doesn't go back once this defect is undone, so its changes include a lasting rearrangement."], "atoms": [{"line": "O 1s of atom 115", "is": "the most changed O within 4 Å", "neighbours_(and_how_many_O_each_metal_has)": "Zn at 1.87 Å (4 O), In at 2.05 Å (5 O), In at 2.07 Å (6 O)", "from_the_defect_Å": 2.4, "in_the_perfect_film": "Ga at 1.85 Å (4 O), Zn at 1.88 Å (4 O), In at 2.12 Å (5 O)", "moved_from_there_Å": 1.58, "initial-state_shift_in_r²SCAN_eV": -0.7, "of_which_the_change_from_the_perfect_film_eV": -0.92, "shift_with_the_hole_eV": {"r²SCAN": -0.82, "LAK": -0.84, "HSE06": -0.84}}, {"line": "Ga 2p of atom 8", "is": "the nearest metal to an H on metal", "neighbours": "O at 1.85, 1.88 and 1.92 Å; H at 1.56 Å; nearest metal Zn at 2.88 Å", "from_the_defect_Å": 1.56, "in_the_perfect_film": "O at 1.84, 1.85, 1.87 and 1.91 Å; nearest metal Zn at 2.86 Å", "moved_from_there_Å": 0.17, "initial-state_shift_in_r²SCAN_eV": 0.27, "of_which_the_change_from_the_perfect_film_eV": -0.04, "shift_with_the_hole_eV": {"r²SCAN": 0.07, "LAK": 0.1, "HSE06": 0.07}}], "other_atoms_within_4_Å": {"columns": "the atom (and its neighbours), its distance from the defect in Å, its initial-state shift in r²SCAN, and the change in that from the perfect film, in eV", "rows": ["Zn 45 (4 O and 1 H, was 4 O) 2.08 -0.28 -0.41", "O 73 (GaZn3) 2.63 0.11 0.03", "O 125 (Ga3) 2.65 0.55 -0.21", "In 5 (5 O) 2.71 -0.35 -0.56", "O 120 (GaZn3) 2.80 -0.07 -0.16", "O 118 (InGaZn2) 2.99 0.09 0.00", "O 94 (InZn2) 3.00 -0.75 -0.31", "Zn 37 (4 O) 3.20 -0.24 -0.07", "O 144 (GaZn2) 3.20 -0.42 -0.26", "Ga 13 (4 O) 3.27 -0.15 -0.01", "O 131 (GaZn2) 3.31 -0.39 -0.12", "O 70 (In2Zn) 3.52 -0.54 -0.33", "Zn 35 (4 O) 3.62 0.39 0.02", "Zn 46 (4 O) 3.71 -0.23 -0.03", "Zn 69 (4 O) 3.72 -0.04 0.05", "O 99 (Zn3) 3.76 -0.36 -0.04", "O 124 (GaZn3) 3.78 0.05 -0.01", "Zn 60 (4 O) 3.79 -0.42 -0.20", "O 129 (GaZn3) 3.93 -0.01 -0.40", "Zn 32 (4 O) 3.97 -0.28 -0.01"]}, "initial-state_shifts_in_r²SCAN_of_the_cell's_84_O": {"mean_change_from_the_perfect_film_of_the_12_within_4_Å_eV": -0.23, "greatest_eV": {"here": 0.77, "at_the_same_sites_in_the_perfect_film": 1.12}, "number_over_+0.8_eV": {"here": 0, "at_the_same_sites_in_the_perfect_film": 1}}, "rough_addition_to_the_shifts_beside_the_defect_if_it_were_alone,_with_no_background_or_free_carriers,_as_a_point_charge_in_the_film's_calculated_static_permittivity_eV": -0.23, "mean_seconds_for_one_hole_on_16_vCPUs,_with_the_last_two_starting_from_r²SCAN's_orbitals": {"the start in PBEsol": 220, "r²SCAN": 289, "LAK": 372, "HSE06": 2064}, "run_times": ["r²SCAN ground state, with core levels and field gradients, in VASP, 2 runs (154 to 155 atoms): 355 to 395 s each on 16 vCPUs (AMD EPYC, Intel Xeon).", "single points with a core hole in r²SCAN, then LAK, then HSE06, in VASP, 2 runs (155 atoms): 2,918 to 2,973 s each on 16 vCPUs (AMD EPYC, Intel Xeon).", "LAK ground state, with core levels and field gradients, in VASP (155 atoms): 613 s on 16 vCPUs (Intel Xeon).", "HSE06 ground state, with core levels and field gradients, in VASP (155 atoms): 2,128 s on 16 vCPUs (AMD EPYC)."]}